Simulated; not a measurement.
{"formula": "BiSeI", "space_group": "Pnma", "property": "refractive index and optical absorption", "method": {"name": "r²SCAN with spin–orbit coupling, by independent particles, with the shift that would give HSE06's gap without the coupling, and without excitons, local fields or phonons", "program": "dft", "known_error": "In our tests it missed 15 measured gaps of compounds of Tl, Pb or Bi by 0.4 eV on average, mostly too low, and eight refractive indices were 4% too high."}, "notes": ["Each transition is smeared by 0.1 eV, which limits how well an onset is placed.", "Local fields would lower the index and the absorption most for light polarised perpendicular to its chains.", "The remaining notes are on the crystal's structure and ground state.", "Without spin–orbit coupling, the gap in r²SCAN+rVV10 of a compound of Pb, Bi or Po can be far wider than the real one, as it is in PbTe and Bi₂Te₃.", "With spin–orbit coupling a gap in r²SCAN+rVV10 is usually too narrow, so it needn't be nearer the real one than the gap without."], "values": {"refractive_index_at_long_wavelengths": 3.33, "electronic_permittivity": 11.1, "refractive_index_at_589_nm": 4.01, "refractive_index_at_589_nm_by_polarisation": {"along a": 3.69, "along b": 4.27, "along c": 4.11}, "birefringence_at_long_wavelengths": 0.487, "birefringence_at_589_nm": 0.585, "abbe_number": null, "onset_of_direct_absorption_at_1_per_μm_eV": 1.47, "onset_above_band_gap_eV": 0.04, "onset_of_direct_absorption_at_10_per_μm_eV": 1.75, "direct_absorption_at_589_nm_per_μm": 20, "efficiency_of_an_ideal_solar_cell_0.5_μm_thick_by_direct_absorption_percent": 31.0}, "structure": {"cell": {"a": 8.795, "b": 4.226, "c": 10.663}, "sites": [["Bi", "4c", 0.1256, 0.25, 0.1285], ["Se", "4c", 0.3313, 0.25, 0.4511], ["I", "4c", 0.0152, 0.25, 0.6735]], "relaxed_in": "r²SCAN+rVV10", "starting_structure": "a measured one from the Crystallography Open Database"}, "measured": ["The measured optical gap is about 1.29 eV, at an unstated temperature, by diffuse reflectance, on a single crystal, taken here to be of the form with space group Pnma (Xiao et al., Journal of Crystal Growth, 2019).", "A measured optical gap includes the effect of vibrations, which usually narrow it, by as much as 1 eV in the widest gaps. The exciton's binding lowers it too, and only some calculations include that. It can lie above a calculated one where the gap is indirect or forbidden, or where it is read from a Tauc plot, which depends on the kind of transition that is assumed."], "ground_state": {"method": "r²SCAN+rVV10", "program": "dft", "energy_above_hull_meV_per_atom": 0, "magnetic_order": "none"}, "notes_on_the_results": {"notes": ["Every transition is moved up by 0.34 eV, which without the coupling would make the least direct gap 2.20 eV, as in HSE06. The coupling narrows r²SCAN's least direct gap by 0.73 eV, to 1.13 eV, which the shift makes 1.47 eV. It narrows r²SCAN's band gap by 0.73 eV, and the same change turns the 2.17 eV in HSE06 into 1.43 eV.", "Some polarisation reaches 1 per μm at 1.47 eV, and at 1.56 eV all of them do, a spread of 0.09 eV. By axis, it is first reached at 1.56 eV along a, 1.47 eV along b and 1.47 eV along c.", "Up to 8 eV, the mean ε₂, smoothed, has a peak of 15 at 3.4 eV.", "Light of 589 nm lies above the direct gap, so the index there is the real part of a complex one, which we haven't tested and which can change fast with the wavelength. The mean index doesn't rise from 656 nm to 486, where it is 4.04 and 3.85, so it has no Abbe number.", "Sunlight (AM1.5G) offers 31.4 mA/cm² above the band gap of 1.43 eV, of which a film 500 nm thick on a mirror, with no reflection at its front, absorbs 29.6. With only the radiative loss of a perfect absorber with that gap, a film's efficiency would be 31.0%.", "Without the coupling, by the same functional and shift, absorption would reach 1 per μm at 2.22 eV, which is 0.05 eV above its band gap of 2.17 eV; the spread between polarisations would be 0.23 eV; the index at 589 nm would be 3.71; a film's efficiency would be 17.3%."]}, "run_times": {"this_property": ["r²SCAN single point, 2 runs (12 atoms): 11 s (36 k-points) and 19 s (108 k-points) on 4 vCPUs (AMD EPYC).", "r²SCAN single point with band energies (12 atoms, 36 k-points, bands at 67 k-points): 10 s on 16 vCPUs (Intel Xeon).", "r²SCAN single point with band energies, 4 runs (12 atoms, 36 k-points): from 21 s (bands at 10 k-points) to 37 s (bands at 24 k-points) on 4 vCPUs (AMD EPYC), summing to 2.0 min.", "HSE06 single point with band energies (12 atoms, 32 k-points, bands at 4 k-points): 32 s on 16 vCPUs (AMD EPYC).", "r²SCAN+SOC single point with band energies (12 atoms, 36 k-points, with a search for the band edges over many further k-points): 20 s on 16 vCPUs (AMD EPYC).", "r²SCAN+SOC single point with independent-particle optics (12 atoms, 48 k-points, 1,296-point k-mesh for the optics, 138 empty bands): 46 min on 32 vCPUs (AMD EPYC).", "r²SCAN single point with independent-particle optics (12 atoms, 48 k-points, 1,296-point k-mesh for the optics, 69 empty bands): 3.4 min on 16 vCPUs (AMD EPYC).", "r²SCAN single point with independent-particle optics (12 atoms, 40 k-points, 69 empty bands): 7.5 min on 4 vCPUs (AMD EPYC).", "Together these used 26 vCPU-hours."]}}